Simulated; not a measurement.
{"formula": "AgBiS2", "space_group": "R-3m", "property": "point defect", "of": {"defect": "Ag vacancy"}, "method": {"name": "r²SCAN supercell at one k-point, searched from several starting structures in PBEsol, corrected for its size, and set against HSE06's band edges", "program": "VASP 6.6.1, with our DFT code for the band edges and the permittivity, and pydefect 0.10.1 for the correction"}, "notes": ["Charges from +1 to −1 were calculated, in a supercell of 48 atoms whose images lie 10.5 Å apart. There, at one mean-value k-point, away from Γ, VASP relaxed eight defect structures with PBEsol, and then, with r²SCAN, the best at each charge that the defect held. A relaxation stops, often at its first step in the second functional, once it is predicted to gain under 4 meV more in the first or 8 meV in the second, and that gain is counted. One that runs out of steps may have up to 50 meV left. The size correction (after Kumagai and Oba) uses a static permittivity of 34 to 116 by axis.", "The remaining notes are on the crystal's structure and ground state.", "A measured crystal that otherwise matches it is reported with a distortion to a lower symmetry, which the calculated one lacks.", "A real form can lie above another if it is made at high pressure or temperature. DFT can also misrank two forms, as r²SCAN puts rutile above anatase, and hcp Co above bcc.", "r²SCAN puts Cu's and Ag's filled d levels too high, so such a compound's gap is typically 0.6 to 1.1 eV too narrow, and can close.", "With spin–orbit coupling a gap in r²SCAN is usually too narrow, so it needn't be nearer the real one than the gap without."], "caution": "Some of these results are doubtful; see the notes after them.", "structure": {"cell": {"a": 4.027, "c": 19.014}, "sites": [["Ag", "3a", 0, 0, 0], ["Bi", "3b", 0, 0, 0.5], ["S", "6c", 0, 0, 0.2524]], "relaxed_in": "r²SCAN", "starting_structure": "a measured one from the Crystallography Open Database"}, "values": {"host_band_gap_eV": 1.11, "stable_charges": [0, -1], "transition_levels": [{"charges": "0/-1", "above_valence_band_eV": 0.0, "below_conduction_band_eV": 1.11, "kind": "shallow acceptor"}], "formation_energy_with_fermi_level_at_valence_band_top_eV": {"0": 0.43, "-1": 0.43}, "formation_energy_with_fermi_level_in_mid_gap_eV": -0.12, "growth_for_these_energies": {"favours_the_defect": "most", "chemical_potentials_from_elements_at_0_K_eV": {"Ag": -0.17}, "in_equilibrium_with": ["the phases into which the crystal would decompose, in its place", "solid Ag₂S from the Materials Project", "solid AgS₂ (structure by analogy)"]}, "opposite_growth": {"chemical_potentials_from_elements_at_0_K_eV": {"Ag": 0.0}, "in_equilibrium_with": ["the phases into which the crystal would decompose, in its place", "elemental Ag"], "adds_to_formation_energy_eV": 0.17}}, "ground_state": {"method": "r²SCAN", "program": "our DFT code", "energy_above_hull_meV_per_atom": 10, "magnetic_order": "none"}, "notes_on_the_results": {"notes": ["Aligned by the mean electrostatic potential, HSE06's valence-band top lies 0.33 eV below r²SCAN's, and its conduction-band bottom level with r²SCAN's, whose gap is 0.77 eV with the supercell's settings. These values leave out spin–orbit coupling, which narrows the ground state's gap by 0.42 eV. Unless it is said below, a deep level stays put while those edges move, so its depth changes by that edge's shift.", "The level (0/−1) is shallow: no deeper state of its hole was found by a search that began in PBEsol, and a hydrogen-like model with a calculated band mass of 0.31 free-electron masses binds it by under 0.01 eV.", "At a charge of −1, its 6 nearest S (at first 2.79 Å away) move about 0.1 Å outwards.", "These energies put the crystal 8 meV per atom above its competing phases of other formulas, which is within the functional's error, so it is taken as level with them, which narrows the chemical potentials' range or fixes them.", "With the Fermi level at the valence-band top, the formation energy is 1.25 eV at a charge of +1. By these runs that charge is never stable, and in a larger cell the defect may not keep it.", "With the Fermi level less than 0.68 eV below the conduction-band bottom its energy is below zero, so it would form until it had pushed the Fermi level back.", "The remaining notes are on the crystal's structure and ground state.", "The crystal's relaxation began in space group P-3m1 with 12 atoms in the primitive cell, and ended within 0.03 Å of the higher symmetry of space group R-3m.", "The crystal lies 10 meV per atom above another structure of this formula, one from our own calculations in space group P3_121."], "on_the_method": {"known_error": "This sort of defect wasn't checked systematically, but donors' levels deeper than 0.1 eV were 0.4 eV from measured ones on average, and anion vacancies' 0.6 eV; formation energies were 0.5 eV off for Schottky and Frenkel pairs, nearly all in halides, and a like calculation of neutral oxygen vacancies was 0.8 eV off."}}, "run_times": {"this_property": ["Our DFT code, r²SCAN single point (4 atoms, 108 k-points): 5 s on 4 vCPUs (AMD EPYC).", "Our DFT code, HSE06 single point with band energies (4 atoms, 196 k-points, bands at 6 k-points): 70 s on 16 vCPUs (AMD EPYC).", "Our DFT code, HSE06 single point (4 atoms, 196 k-points): 15 s on 16 vCPUs (AMD EPYC).", "Our DFT code, r²SCAN single point with band energies (4 atoms, 196 k-points, bands at 4 k-points): 6 s on 4 vCPUs (AMD EPYC).", "Our DFT code, r²SCAN DFPT Γ-point phonons, permittivity and Born charges with their ground state (4 atoms, 196 k-points, 784-point k-mesh for the density and further k-points of its own for the field's response): 71 s on 4 vCPUs (AMD EPYC).", "Our DFT code, r²SCAN DFPT Γ-point phonons with their ground state (4 atoms, 864 k-points): 16 s on 16 vCPUs (AMD EPYC).", "pydefect, finite-size charge corrections, 7 runs: 2 s each on 4 vCPUs, summing to 14 s.", "Its runs, timed or not, include those on the perfect crystal, and any on an element, but not those behind its hull of competing phases."]}}